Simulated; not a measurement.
{"formula": "Ce5YP6", "space_group": "C2/m", "property": "band gap", "method": {"name": "HSE06, without phonons or spin–orbit coupling", "program": "dft", "known_error": "In our tests HSE06 closed several narrow gaps, of up to 0.3 eV, and an optical one of 0.75 eV. A zero can also be false where the real crystal has a lower symmetry."}, "notes": ["The run keeps the crystal's symmetry, so it could miss a gap that needs orbitals or charges to order.", "The remaining notes are on the crystal's structure and ground state.", "r²SCAN leaves the 4f electron of trivalent Ce at the Fermi level, which can make an insulator a metal. A partly filled 4f shell has several states in r²SCAN, and a calculation can end in one that is up to 0.1 eV per atom above the lowest.", "r²SCAN can give a metal moments that are too large, or that the real one lacks, and can choose the wrong order."], "caution": "The crystal's structure or ground state is in some doubt; see the notes after the results.", "structure": {"cell": {"a": 7.201, "b": 12.477, "c": 7.204, "beta": 109.48}, "sites": [["Ce", "2a", 0, 0, 0], ["Ce", "4g", 0, 0.3327, 0], ["Ce", "4h", 0, 0.1664, 0.5], ["Y", "2d", 0, 0.5, 0.5], ["P", "4i", 0.2535, 0, 0.7477], ["P", "8j", 0.2468, 0.3354, 0.7468]], "relaxed_in": "r²SCAN", "starting_structure": "a calculated one from the Alexandria database"}, "values": {"band_gap_eV": 0.0}, "ground_state": {"method": "r²SCAN", "program": "dft", "energy_above_hull_meV_per_atom": 5, "band_gap_eV": 0.0, "magnetic_order": "ferromagnetic", "kind_of_order_is_decided_in_this_method": false}, "notes_on_the_results": {"notes": ["It isn't counted as a half-metal in HSE06: the minority spin has a gap of 0.07 eV, but the Fermi level lies at or beyond its lower edge.", "The remaining notes are on the crystal's structure and ground state.", "The magnetic order is undecided, since the lowest states are too close to rank with confidence."]}, "run_times": {"this_property": ["HSE06 single point with band energies (12 atoms, 4×4×4 k-mesh, bands at 5 k-points, spin-polarised): 14 min on 16 vCPUs (Intel Xeon).", "PBEsol+U single point, 2 runs (12 atoms, 8 k-points, spin-polarised): 27 s to 3.5 min each on 4 vCPUs (Intel Xeon).", "PBEsol+U search for the lowest filling of the orbitals (12 atoms, 8 k-points, spin-polarised, light settings): 86 s on 4 vCPUs (Intel Xeon).", "HSE06 single point with band energies, with its SCF unconverged, 2 runs (12 atoms, 4×4×4 k-mesh, bands at 5 k-points, spin-polarised): 3.4 to 8.6 min each on 32 vCPUs (Intel Xeon).", "Together these used 10 vCPU-hours."]}}